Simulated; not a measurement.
{"material": "Al₃Sc(111) on ZnF₂(110) (rutile structure)", "family": "metal films on ceramics with which they would react", "design": {"metal": "Al3Sc(111)", "substrate": "ZnF2(110)"}, "interface": "Al₃Sc(111) on ZnF₂(110) (rutile structure)", "metal_structure": "L1₂", "model": "A clean film on a clean face, at 0 K. It is strained to a common cell with at least six of its atoms to a layer, and never to a smaller one or a multiple of that, even where the two lattices match, so it usually meets the face at many different sites. The work of adhesion is the work to part them, or twice the metal's surface energy if that is less. The contact angle follows from it by the Young–Dupré equation.", "method": "r²SCAN+rVV10 with PAW at 450 eV, in the DFT code. The learned potential PET-MAD searched for the face's reconstruction and the film's placing, and DFT relaxed the lowest that it found, with the ceramic's lower half held and the film's outer layers rigid. There is no dipole correction. Each material's crystal and surface energy, and an insulator's band edges, were calculated once beforehand, and aren't among this design's timed runs.", "check_against_measurements": {"summary": "This method failed its check. On 45 pairs that would react, changes in the work of adhesion were 1.3 J/m² from those of liquid drops, mostly read at second hand, where 0.45 was allowed and predicting none gives 0.94. Under half of the large changes had the right sign. The drops' works were divided by 0.78, for temperature. A real drop lies on the products of its reaction, while this film lies on the unreacted crystal. The angle was not scored, and the height and any barrier are unchecked.", "properties": {}}, "known_limit": "The work to part is the strained film's, while the metal's surface energy is the unstrained one. The contact angle, the cap on the work of adhesion and any interface energy therefore mix the two, and may be biased where the strain changes the film's area by over 5%, as it does in this cell. The size of that bias wasn't calculated.", "warnings": ["To fit the cell, the film is strained by over 7% in one direction, far more than a thick film would hold. The work to part is that strained film's, while the metal's surface energy, which sets the contact angle and caps the work of adhesion, is the unstrained one.", "A barrier below about 1 eV may be no barrier at all, since r²SCAN's Fermi level stops near its own conduction edge, which lies up to 0.8 eV below HSE06's.", "The film is perfectly ordered, and none of its elements is let gather at a face. Its contact angle is only formal."], "work_of_adhesion_J_per_m2": 0.98, "work_to_part_J_per_m2": 0.98, "work_to_part_before_sides_relax_J_per_m2": 2.45, "work_to_part_by_PET_MAD_J_per_m2": 0.81, "given_back_as_sides_relax_J_per_m2": {"film": 0.19, "ceramic": 1.28}, "contact_angle_degrees": 110, "metal_surface_energy_J_per_m2": 1.5, "ceramic_surface_energy_mean_of_both_faces_J_per_m2": 0.74, "first_layer_above_highest_ceramic_atom_angstrom": 1.52, "first_layer_to_nearest_ceramic_atom": {"Al–F": {"least_angstrom": 1.85, "mean_angstrom": 2.59, "film_atoms": 12, "film_atoms_near_the_least": 5, "near_means_within_angstrom": 0.35}, "Al–Zn": {"least_angstrom": 2.63, "mean_angstrom": 3.13, "film_atoms": 12, "film_atoms_near_the_least": 5, "near_means_within_angstrom": 0.35}, "Sc–F": {"least_angstrom": 2.06, "mean_angstrom": 2.44, "film_atoms": 4, "film_atoms_near_the_least": 3, "near_means_within_angstrom": 0.35}, "Sc–Zn": {"least_angstrom": 3.15, "mean_angstrom": 3.22, "film_atoms": 4, "film_atoms_near_the_least": 4, "near_means_within_angstrom": 0.35}}, "in_the_top_angstrom_of_a_cell_of_the_bare_face": "1 F", "area_angstrom2": 123.9, "film_principal_strains": [0.0811, -0.0059], "angle_as_laid_between_film_shortest_in_plane_bond_and_face_shortest_repeat_degrees": 0.0, "k_mesh": [4, 2, 1], "electron_barrier_with_HSE06_edges_eV": 0.99, "ceramic_HSE06_gap_on_its_mesh_eV": 6.19, "barrier_range_over_the_middle_atoms_eV": 1.94, "barrier_definition": "The bulk's HSE06 conduction edge, lined up on the electrostatic potential at the slab's middle atoms, less the slab's r²SCAN+rVV10 Fermi level. The range is the span of those atoms' line-ups. That span is between single sites of a thin, relaxed slab, and isn't the mean's error. In 173 test designs the innermost atoms alone moved the mean by at most about 0.25 eV.", "bulk_HSE06_and_r2SCAN_edges_seconds_on_16_CPUs": 20, "crystals": ["ZnF₂ is indexed in P42/mnm, with a = 4.683 Å, c = 3.118 Å, as DFT relaxed it. It started from the Crystallography Open Database's entry 2103615, which PET-MAD relaxed first.", "Al₃Sc is indexed in Pm-3m, with a = 4.079 Å, as DFT relaxed it. It started from the Materials Project's entry mp-2121, which PET-MAD relaxed first."], "structure_relaxed_by_PET_MAD": {"cell_angstrom": [[0.0, 6.237, 0.0], [-19.868, 0.0, 0.0], [0.0, 0.0, 28.888]], "elements": ["F", "F", "F", "F", "F", "F", "F", "F", "F", "F", "F", "F", "F", "F", "F", "F", "F", "F", "Zn", "Zn", "Zn", "Zn", "Zn", "Zn", "Zn", "Zn", "Zn", "Zn", "Zn", "Zn", "F", "F", "F", "F", "F", "F", "F", "F", "F", "F", "F", "F", "F", "F", "F", "F", "F", "F", "F", "F", "F", "F", "F", "F", "Zn", "Zn", "Zn", "Zn", "Zn", "Zn", "Zn", "Zn", "Zn", "Zn", "Zn", "Zn", "F", "F", "F", "F", "F", "F", "F", "F", "F", "F", "F", "F", "F", "F", "F", "F", "F", "F", "F", "F", "F", "F", "F", "F", "Zn", "Zn", "Zn", "Zn", "Zn", "Zn", "Zn", "Zn", "Zn", "Zn", "Zn", "Zn", "F", "F", "F", "F", "F", "F", "Al", "Al", "Al", "Al", "Al", "Al", "Al", "Al", "Al", "Al", "Al", "Al", "Sc", "Sc", "Sc", "Sc", "Al", "Al", "Al", "Al", "Al", "Al", "Al", "Al", "Al", "Al", "Al", "Al", "Sc", "Sc", "Sc", "Sc", "Al", "Al", "Al", "Al", "Al", "Al", "Al", "Al", "Al", "Al", "Al", "Al", "Sc", "Sc", "Sc", "Sc", "Al", "Al", "Al", "Al", "Al", "Al", "Al", "Al", "Al", "Al", "Al", "Al", "Sc", "Sc", "Sc", "Sc"], "positions_angstrom": [[-3.312, 6.234, 5.5], [-9.934, 6.234, 5.5], [-16.557, 6.234, 5.5], [-3.312, 3.115, 5.5], [-9.934, 3.115, 5.5], [-16.557, 3.115, 5.5], [-5.395, 1.558, 6.632], [-12.018, 1.558, 6.632], [-18.641, 1.558, 6.632], [-5.395, 4.676, 6.632], [-12.018, 4.676, 6.632], [-18.641, 4.676, 6.632], [-1.228, 1.558, 6.632], [-7.851, 1.558, 6.632], [-14.474, 1.558, 6.632], [-1.228, 4.676, 6.632], [-7.851, 4.676, 6.632], [-14.474, 4.676, 6.632], [-0.001, 6.236, 6.827], [-6.623, 6.236, 6.827], [-13.246, 6.236, 6.827], [-0.001, 3.117, 6.827], [-6.623, 3.117, 6.827], [-13.246, 3.117, 6.827], [-3.312, 1.556, 6.641], [-9.934, 1.556, 6.641], [-16.557, 1.556, 6.641], [-3.312, 4.675, 6.641], [-9.934, 4.675, 6.641], [-16.557, 4.675, 6.641], [-3.311, 6.236, 8.071], [-9.934, 6.236, 8.071], [-16.556, 6.236, 8.071], [-3.311, 3.117, 8.071], [-9.934, 3.117, 8.071], [-16.556, 3.117, 8.071], [-0.0, 6.237, 8.789], [-6.623, 6.237, 8.789], [-13.246, 6.237, 8.789], [-0.0, 3.118, 8.789], [-6.623, 3.118, 8.789], [-13.246, 3.118, 8.789], [-2.005, 1.559, 10.085], [-8.628, 1.559, 10.085], [-15.251, 1.559, 10.085], [-2.005, 4.678, 10.085], [-8.628, 4.678, 10.085], [-15.251, 4.678, 10.085], [-4.617, 1.559, 10.085], [-11.24, 1.559, 10.085], [-17.862, 1.559, 10.085], [-4.617, 4.678, 10.085], [-11.24, 4.678, 10.085], [-17.862, 4.678, 10.085], [-3.311, 0.0, 10.085], [-9.934, 0.0, 10.085], [-16.557, 0.0, 10.085], [-3.311, 3.118, 10.085], [-9.934, 3.118, 10.085], [-16.557, 3.118, 10.085], [0.0, 1.559, 10.085], [-6.623, 1.559, 10.085], [-13.245, 1.559, 10.085], [0.0, 4.678, 10.085], [-6.623, 4.678, 10.085], [-13.245, 4.678, 10.085], [-0.073, 6.284, 11.577], [-6.616, 6.181, 11.493], [-13.183, 6.258, 11.545], [-0.097, 3.117, 11.479], [-6.627, 3.133, 11.513], [-13.185, 3.109, 11.547], [-3.229, 6.141, 12.11], [-9.999, 6.099, 12.099], [-16.577, 6.401, 12.08], [-3.222, 3.159, 12.09], [-9.985, 3.172, 12.09], [-16.531, 3.142, 12.019], [-5.23, 1.5, 13.198], [-11.804, 1.521, 13.769], [-18.548, 1.667, 13.346], [-5.278, 4.636, 13.552], [-11.869, 4.648, 13.535], [-18.523, 4.705, 13.205], [-1.431, 1.59, 13.833], [-7.967, 1.483, 13.185], [-14.6, 1.585, 13.348], [-1.372, 4.638, 13.559], [-7.954, 4.638, 13.613], [-14.615, 4.718, 13.313], [0.115, 6.241, 13.719], [-6.598, 6.243, 13.574], [-13.306, 6.229, 13.639], [0.017, 3.175, 13.497], [-6.615, 2.986, 13.587], [-13.3, 3.143, 13.639], [-3.3, 1.533, 13.123], [-9.906, 1.513, 13.054], [-16.567, 1.714, 13.314], [-3.319, 4.64, 13.385], [-9.919, 4.626, 13.421], [-16.562, 4.783, 13.048], [-3.292, 6.306, 14.825], [-9.87, 6.397, 14.77], [-16.687, 6.605, 14.843], [-3.439, 2.95, 14.728], [-9.759, 2.826, 14.683], [-16.624, 3.471, 14.547], [-16.416, 7.463, 16.483], [-31.606, 4.442, 16.529], [-26.548, 7.688, 16.117], [-21.443, 4.4, 16.608], [-14.048, 9.033, 16.384], [-29.077, 5.871, 16.44], [-24.166, 9.165, 16.384], [-19.174, 5.87, 16.341], [-13.971, 6.045, 16.381], [-29.061, 9.408, 16.414], [-24.206, 6.208, 16.399], [-19.148, 9.238, 16.413], [-16.531, 4.372, 16.422], [-31.453, 7.605, 16.113], [-26.542, 4.557, 16.39], [-21.463, 7.547, 16.162], [-18.327, 4.435, 18.676], [-13.299, 7.572, 18.628], [-28.185, 4.497, 18.757], [-23.24, 7.618, 18.589], [-15.771, 5.996, 18.703], [-30.735, 9.128, 18.65], [-25.78, 6.08, 18.706], [-20.773, 9.06, 18.703], [-15.772, 9.146, 18.734], [-30.733, 6.067, 18.649], [-25.768, 9.158, 18.68], [-20.771, 6.074, 18.678], [-18.243, 7.557, 18.662], [-13.341, 4.449, 18.804], [-28.248, 7.62, 18.603], [-23.307, 4.509, 18.676], [-15.011, 4.472, 21.033], [-29.912, 7.59, 21.033], [-24.945, 4.472, 21.033], [-19.978, 7.59, 21.033], [-17.494, 9.149, 21.033], [-32.395, 6.031, 21.033], [-27.428, 9.149, 21.033], [-22.461, 6.031, 21.033], [-17.494, 6.031, 21.033], [-32.395, 9.149, 21.033], [-27.428, 6.031, 21.033], [-22.461, 9.149, 21.033], [-15.011, 7.59, 21.033], [-29.912, 4.472, 21.033], [-24.945, 7.59, 21.033], [-19.978, 4.472, 21.033], [-16.666, 7.59, 23.388], [-31.567, 4.472, 23.388], [-26.6, 7.59, 23.388], [-21.633, 4.472, 23.388], [-14.183, 9.149, 23.388], [-29.084, 6.031, 23.388], [-24.117, 9.149, 23.388], [-19.15, 6.031, 23.388], [-14.183, 6.031, 23.388], [-29.084, 9.149, 23.388], [-24.117, 6.031, 23.388], [-19.15, 9.149, 23.388], [-16.666, 4.472, 23.388], [-31.567, 7.59, 23.388], [-26.6, 4.472, 23.388], [-21.633, 7.59, 23.388]]}, "structure_relaxed_by_DFT": {"cell_angstrom": [[0.0, 6.237, 0.0], [-19.868, 0.0, 0.0], [0.0, 0.0, 28.888]], "elements": ["F", "F", "F", "F", "F", "F", "F", "F", "F", "F", "F", "F", "F", "F", "F", "F", "F", "F", "Zn", "Zn", "Zn", "Zn", "Zn", "Zn", "Zn", "Zn", "Zn", "Zn", "Zn", "Zn", "F", "F", "F", "F", "F", "F", "F", "F", "F", "F", "F", "F", "F", "F", "F", "F", "F", "F", "F", "F", "F", "F", "F", "F", "Zn", "Zn", "Zn", "Zn", "Zn", "Zn", "Zn", "Zn", "Zn", "Zn", "Zn", "Zn", "F", "F", "F", "F", "F", "F", "F", "F", "F", "F", "F", "F", "F", "F", "F", "F", "F", "F", "F", "F", "F", "F", "F", "F", "Zn", "Zn", "Zn", "Zn", "Zn", "Zn", "Zn", "Zn", "Zn", "Zn", "Zn", "Zn", "F", "F", "F", "F", "F", "F", "Al", "Al", "Al", "Al", "Al", "Al", "Al", "Al", "Al", "Al", "Al", "Al", "Sc", "Sc", "Sc", "Sc", "Al", "Al", "Al", "Al", "Al", "Al", "Al", "Al", "Al", "Al", "Al", "Al", "Sc", "Sc", "Sc", "Sc", "Al", "Al", "Al", "Al", "Al", "Al", "Al", "Al", "Al", "Al", "Al", "Al", "Sc", "Sc", "Sc", "Sc", "Al", "Al", "Al", "Al", "Al", "Al", "Al", "Al", "Al", "Al", "Al", "Al", "Sc", "Sc", "Sc", "Sc"], "positions_angstrom": [[-3.312, 6.234, 5.5], [-9.934, 6.234, 5.5], [-16.557, 6.234, 5.5], [-3.312, 3.115, 5.5], [-9.934, 3.115, 5.5], [-16.557, 3.115, 5.5], [-5.395, 1.558, 6.632], [-12.018, 1.558, 6.632], [-18.641, 1.558, 6.632], [-5.395, 4.676, 6.632], [-12.018, 4.676, 6.632], [-18.641, 4.676, 6.632], [-1.228, 1.558, 6.632], [-7.851, 1.558, 6.632], [-14.474, 1.558, 6.632], [-1.228, 4.676, 6.632], [-7.851, 4.676, 6.632], [-14.474, 4.676, 6.632], [-0.001, 6.236, 6.827], [-6.623, 6.236, 6.827], [-13.246, 6.236, 6.827], [-0.001, 3.117, 6.827], [-6.623, 3.117, 6.827], [-13.246, 3.117, 6.827], [-3.312, 1.556, 6.641], [-9.934, 1.556, 6.641], [-16.557, 1.556, 6.641], [-3.312, 4.675, 6.641], [-9.934, 4.675, 6.641], [-16.557, 4.675, 6.641], [-3.311, 6.236, 8.071], [-9.934, 6.236, 8.071], [-16.556, 6.236, 8.071], [-3.311, 3.117, 8.071], [-9.934, 3.117, 8.071], [-16.556, 3.117, 8.071], [-0.0, 6.237, 8.789], [-6.623, 6.237, 8.789], [-13.246, 6.237, 8.789], [-0.0, 3.118, 8.789], [-6.623, 3.118, 8.789], [-13.246, 3.118, 8.789], [-2.005, 1.559, 10.085], [-8.628, 1.559, 10.085], [-15.251, 1.559, 10.085], [-2.005, 4.678, 10.085], [-8.628, 4.678, 10.085], [-15.251, 4.678, 10.085], [-4.617, 1.559, 10.085], [-11.24, 1.559, 10.085], [-17.862, 1.559, 10.085], [-4.617, 4.678, 10.085], [-11.24, 4.678, 10.085], [-17.862, 4.678, 10.085], [-3.311, 0.0, 10.085], [-9.934, 0.0, 10.085], [-16.557, 0.0, 10.085], [-3.311, 3.118, 10.085], [-9.934, 3.118, 10.085], [-16.557, 3.118, 10.085], [0.0, 1.559, 10.085], [-6.623, 1.559, 10.085], [-13.245, 1.559, 10.085], [0.0, 4.678, 10.085], [-6.623, 4.678, 10.085], [-13.245, 4.678, 10.085], [-0.089, 6.261, 11.439], [-6.618, 6.193, 11.418], [-13.187, 6.25, 11.441], [-0.092, 3.111, 11.455], [-6.608, 3.131, 11.402], [-13.198, 3.106, 11.448], [-3.24, 6.142, 12.076], [-10.075, 6.09, 12.057], [-16.581, 6.395, 12.031], [-3.23, 3.142, 12.065], [-10.092, 3.162, 12.06], [-16.587, 3.139, 11.989], [-5.289, 1.507, 13.099], [-11.864, 1.481, 13.69], [-18.558, 1.59, 13.216], [-5.307, 4.636, 13.506], [-11.931, 4.632, 13.478], [-18.554, 4.728, 13.109], [-1.476, 1.54, 13.786], [-8.031, 1.519, 13.003], [-14.617, 1.571, 13.215], [-1.4, 4.639, 13.533], [-8.04, 4.607, 13.34], [-14.643, 4.712, 13.132], [0.113, 6.224, 13.78], [-6.701, 6.26, 13.64], [-13.385, 6.204, 13.678], [0.065, 3.156, 13.621], [-6.69, 2.986, 13.593], [-13.393, 3.145, 13.716], [-3.372, 1.522, 13.129], [-9.954, 1.501, 13.022], [-16.587, 1.696, 13.281], [-3.35, 4.636, 13.361], [-9.988, 4.617, 13.414], [-16.598, 4.787, 13.025], [-3.341, 6.32, 14.775], [-9.911, 6.415, 14.719], [-16.622, 6.544, 14.773], [-3.479, 2.933, 14.694], [-9.912, 2.735, 14.714], [-16.629, 3.441, 14.473], [-16.389, 7.468, 16.424], [-31.537, 4.509, 16.487], [-26.546, 7.676, 16.003], [-21.383, 4.436, 16.513], [-14.015, 9.124, 16.304], [-28.969, 5.892, 16.336], [-24.146, 9.105, 16.364], [-19.142, 5.909, 16.316], [-13.954, 6.018, 16.316], [-28.943, 9.416, 16.327], [-24.167, 6.248, 16.388], [-19.118, 9.241, 16.3], [-16.523, 4.402, 16.291], [-31.393, 7.646, 15.965], [-26.478, 4.559, 16.332], [-21.449, 7.564, 16.078], [-18.31, 4.45, 18.59], [-13.266, 7.606, 18.52], [-28.14, 4.517, 18.681], [-23.175, 7.63, 18.545], [-15.758, 5.989, 18.631], [-30.689, 9.14, 18.558], [-25.741, 6.077, 18.65], [-20.739, 9.103, 18.612], [-15.759, 9.194, 18.645], [-30.686, 6.111, 18.564], [-25.731, 9.194, 18.632], [-20.741, 6.084, 18.602], [-18.23, 7.583, 18.55], [-13.299, 4.477, 18.706], [-28.193, 7.64, 18.512], [-23.274, 4.518, 18.56], [-14.963, 4.493, 20.936], [-29.864, 7.612, 20.936], [-24.897, 4.493, 20.936], [-19.93, 7.612, 20.936], [-17.446, 9.171, 20.936], [-32.347, 6.052, 20.936], [-27.38, 9.171, 20.936], [-22.413, 6.052, 20.936], [-17.446, 6.052, 20.936], [-32.347, 9.171, 20.936], [-27.38, 6.052, 20.936], [-22.413, 9.171, 20.936], [-14.963, 7.612, 20.936], [-29.864, 4.493, 20.936], [-24.897, 7.612, 20.936], [-19.93, 4.493, 20.936], [-16.619, 7.612, 23.291], [-31.52, 4.493, 23.291], [-26.553, 7.612, 23.291], [-21.586, 4.493, 23.291], [-14.135, 9.171, 23.291], [-29.036, 6.052, 23.291], [-24.069, 9.171, 23.291], [-19.102, 6.052, 23.291], [-14.135, 6.052, 23.291], [-29.036, 9.171, 23.291], [-24.069, 6.052, 23.291], [-19.102, 9.171, 23.291], [-16.619, 4.493, 23.291], [-31.52, 7.612, 23.291], [-26.553, 4.493, 23.291], [-21.586, 7.612, 23.291]]}, "notes_on_the_results": {"warnings": ["By PET-MAD's energies of known phases, these two would react, by 0.66 eV an atom. This is their contact before any new phase has grown."]}, "run_times": ["search of a film's placings with PET-MAD (172 atoms): 199 s on 16 vCPUs (AMD EPYC).", "r²SCAN+rVV10 relaxation of a slab, 6 runs (64 to 172 atoms): 80 to 2,095 s each on 16 vCPUs (AMD EPYC, Intel Xeon).", "r²SCAN+rVV10 levels of a slab (172 atoms): 142 s on 16 vCPUs (AMD EPYC)."]}